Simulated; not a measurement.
{"material": "amorphous SiO₂/largely crystalline HfO₂ with an oxide layer of 50% Al and 50% W", "family": "dipole layers between amorphous silica and largely crystalline hafnia", "design": {"dopant": "Al", "codopant": "W", "share": 50}, "added_cations_1e14_per_cm2": {"Al": 3.63, "W": 3.63}, "method": "Learned potentials made this structure. NEP89 quenched the two films, and PET-MAD relaxed them, and then, with every mass set to 25 u, melted the middle of the stack at 5000 K, held it at 3200 K for 4.5 ps, cooled it to 1400 K in 9 ps and then to 100 K, and relaxed it. r²SCAN at 500 eV (PAW, Γ point, dipole correction) then relaxed it for up to 12 steps, towards 0.12 eV/Å. Atoms tagged 0 stayed where the potentials put them, and those tagged 2 moved as one body. The undoped stacks' and crystalline oxides' values were calculated beforehand in the DFT code, with the same PAW files. A threshold shift is the vacuum step of a blank, which is the same stack with a layer of HfO₂, less this stack's.", "check_against_measurements": "This method missed its check: for six elements, differences between mean shifts were 0.32 V off, where 0.25 was allowed and predicting no change gives 0.44. That supports a large change's direction, and not its size. The other quantities are unchecked. Measured with Al alone, in other stacks: +40 mV for each 10¹⁴/cm² (Suarez-Segovia et al., IEEE Electron Device Letters), and +0.12 V for 0.56 nm of its oxide (Zheng et al., IEEE Transactions on Electron Devices, 2022). No measured shift was compared for W.", "limits": "There is no silicon channel, gate metal or fixed charge, and the layer was put at the interface by hand. The potentials have no explicit long-range electrostatics. PET-MAD's energies favour large dipoles more than r²SCAN's do, so it probably exaggerates differences between layers. The slab's free faces can set its gap. The melt's height is fixed by an assumed volume for each oxide, which the added thickness mostly repeats.", "note": "This is one small glass. Its step scatters from glass to glass by 0.6 to 1.2 V, depending on the layer, so only the mean of many is a prediction. A state's shares are as the DFT code divides it among the atoms, and another division would give other shares.", "zero_of_the_shifts": "The blank only adds HfO₂ to HfO₂, which should shift nothing, yet its vacuum step lies 0.26 ± 0.05 V from that of the stack with no layer, for an unknown cause. So the zero of these shifts is unsure by about that much, and those from the blank were mostly more negative than the measured ones.", "threshold_shift_of_all_cells_V": {"mean": 0.095, "standard_error": 0.073, "cells": 124, "mean_from_the_stack_with_no_layer": 0.362}, "r2SCAN": {"vacuum_step_hafnia_less_silica_eV": -1.431, "slab_gap_eV": 3.315, "highest_filled_state_shares": {"O": 0.95, "Si": 0.0, "Hf": 0.04, "W": 0.0, "Al": 0.01}, "lowest_empty_state_shares": {"O": 0.38, "Si": 0.01, "Hf": 0.07, "W": 0.53, "Al": 0.01}, "threshold_shift_V": -0.465, "largest_force_left_eV_per_angstrom": 0.095, "dopants": {"Al": {"effective_coordination_number": 4.58, "oxygen_bond_angstrom": 1.829, "share_of_its_oxygens_on_Si": 0.06, "share_of_its_oxygens_on_Hf": 0.75}, "W": {"effective_coordination_number": 4.61, "oxygen_bond_angstrom": 1.845, "share_of_its_oxygens_on_Si": 0.24, "share_of_its_oxygens_on_Hf": 0.57}}, "Si_O_Si_bridges": 45, "oxygens_on_one_Si": 6, "O_O_bonds": 0}, "structure_from_the_learned_potentials": {"cell_angstrom": [10.5, 10.5, 30.0], "elements": "O O O O Si Si O Si Si Si Si O O Si O O O O Si O O O Si O O O Si Si O Si Si Si Si O O O O Si O O O Si O Si O O O O Si O O O O O O Si Si O Si O O O O O Si O O O O Si O O Hf O O O O O O O O O O O O O O Hf O Hf O Hf O O Hf O O O O O Hf Hf O Hf O O O O O Hf O Hf Hf Hf O Hf O Hf O Hf O O O O O O Hf Hf Hf O Hf O O O Hf Hf Hf O O O O Hf Hf O O O W O O O O O O O O O W Al W Al O W Al Al O O O O O O", "tags": "11100110101111110100100100100100010101110111101110000011010011101010010111211112112221122211221212112121222222211222121212121112221211212112111211111111111111111111111111", "positions_angstrom": [[1.629, 3.434, 10.622], [2.546, 7.179, 13.178], [5.616, 3.668, 18.835], [1.158, 9.436, 7.474], [10.282, 9.322, 8.28], [6.856, 5.387, 12.683], [3.535, 10.373, 12.808], [3.871, 9.848, 6.788], [1.593, 3.428, 12.236], [7.702, 5.45, 6.739], [3.809, 0.223, 9.642], [8.151, 7.983, 13.299], [1.335, 6.091, 11.003], [9.037, 6.758, 13.935], [5.623, 8.798, 12.838], [2.593, 4.645, 12.694], [6.388, 6.367, 6.54], [0.804, 10.228, 12.25], [8.786, 3.986, 9.132], [4.925, 8.612, 6.618], [10.2, 4.745, 9.319], [4.45, 1.598, 9.109], [5.206, 7.167, 7.301], [10.473, 3.585, 12.454], [5.641, 7.363, 8.866], [8.546, 9.056, 5.7], [6.594, 7.953, 13.771], [4.771, 2.083, 7.596], [7.656, 3.997, 6.005], [1.14, 4.83, 9.973], [1.164, 9.407, 5.862], [3.706, 4.853, 8.196], [9.131, 0.048, 6.103], [4.89, 4.882, 9.311], [3.899, 6.18, 7.26], [8.372, 3.534, 10.636], [9.299, 10.493, 7.732], [9.316, 2.721, 11.715], [6.132, 0.79, 12.41], [6.307, 3.965, 13.318], [9.624, 7.906, 7.819], [10.042, 10.431, 11.21], [3.991, 6.544, 11.081], [7.684, 0.632, 12.947], [4.847, 9.925, 10.591], [0.422, 7.996, 5.454], [2.489, 0.55, 10.502], [6.513, 5.82, 11.14], [5.295, 6.239, 10.108], [3.931, 3.467, 7.364], [6.352, 2.299, 7.464], [4.395, 0.877, 6.553], [0.125, 0.099, 5.396], [2.744, 9.601, 5.603], [0.544, 3.96, 14.969], [2.216, 0.527, 12.103], [9.46, 7.758, 6.184], [8.612, 10.192, 11.959], [7.792, 2.586, 6.81], [8.871, 6.288, 5.963], [8.366, 2.106, 12.867], [10.004, 1.521, 10.841], [8.455, 5.484, 13.058], [8.246, 1.367, 5.821], [5.026, 10.126, 12.181], [8.867, 2.793, 8.021], [2.168, 2.019, 12.716], [2.251, 5.004, 8.895], [7.91, 5.144, 8.345], [2.667, 6.125, 11.961], [3.472, 9.816, 8.376], [10.308, 9.506, 9.896], [2.062, 2.647, 19.089], [3.077, 4.423, 18.883], [1.453, 9.499, 24.601], [5.698, 5.995, 20.012], [8.475, 6.295, 17.805], [6.636, 9.683, 17.288], [6.448, 4.679, 16.332], [6.696, 6.001, 24.604], [1.659, 9.078, 15.216], [5.542, 2.543, 21.015], [1.768, 7.748, 22.784], [9.511, 9.504, 24.551], [9.507, 6.008, 24.558], [5.6, 9.27, 19.997], [8.307, 2.382, 20.971], [5.548, 0.751, 24.172], [4.298, 4.258, 22.591], [8.14, 6.004, 23.082], [3.164, 9.309, 20.88], [4.447, 7.573, 20.469], [4.298, 0.751, 22.586], [7.024, 4.253, 22.788], [6.711, 5.276, 18.354], [7.022, 0.752, 22.788], [3.278, 5.971, 21.056], [4.254, 6.011, 24.549], [8.063, 3.928, 19.1], [9.707, 1.796, 16.536], [5.552, 4.252, 24.176], [4.65, 0.667, 20.471], [7.022, 7.753, 22.79], [4.405, 4.257, 20.478], [1.771, 0.751, 22.784], [9.55, 0.752, 22.598], [9.51, 2.502, 24.553], [6.697, 9.503, 24.604], [1.768, 4.255, 22.778], [2.886, 9.5, 23.068], [4.255, 9.504, 24.541], [9.656, 0.743, 20.512], [1.96, 9.23, 19.17], [0.305, 0.75, 24.179], [9.549, 4.255, 22.599], [5.548, 7.752, 24.176], [0.38, 9.669, 20.463], [0.306, 4.251, 24.18], [8.668, 6.077, 20.888], [0.303, 7.75, 24.182], [3.189, 7.356, 18.855], [1.452, 5.997, 24.602], [8.297, 9.59, 20.958], [1.453, 2.504, 24.595], [8.478, 6.738, 15.463], [2.997, 2.748, 20.921], [2.621, 0.284, 16.238], [2.888, 6.002, 23.07], [8.138, 9.503, 23.08], [4.255, 2.503, 24.54], [9.52, 4.209, 20.471], [6.696, 2.502, 24.6], [6.458, 8.369, 15.341], [0.966, 10.381, 17.659], [8.14, 2.502, 23.078], [9.48, 7.91, 20.35], [2.887, 2.504, 23.066], [6.349, 0.998, 19.298], [3.285, 9.398, 17.578], [9.55, 7.749, 22.598], [0.265, 2.372, 20.007], [1.669, 5.868, 18.451], [4.741, 8.398, 16.698], [4.297, 7.751, 22.588], [6.178, 1.936, 15.712], [0.127, 6.977, 14.03], [5.794, 3.574, 15.102], [7.552, 0.09, 14.446], [0.615, 5.126, 19.925], [0.883, 3.872, 17.658], [8.793, 0.391, 18.724], [3.048, 0.823, 19.282], [6.059, 6.427, 13.647], [8.123, 8.366, 18.868], [1.351, 1.297, 15.069], [4.576, 10.244, 15.626], [7.913, 7.799, 16.937], [6.85, 2.628, 19.773], [0.739, 2.726, 16.131], [9.762, 0.152, 17.269], [2.478, 2.121, 17.072], [1.82, 7.364, 14.924], [7.154, 9.907, 19.119], [6.34, 0.126, 15.713], [1.345, 6.482, 16.443], [4.102, 3.715, 15.16], [9.144, 9.112, 16.575], [6.107, 7.135, 17.529], [3.613, 7.282, 15.53], [0.592, 7.615, 19.074]]}, "structure_after_r2SCAN": {"cell_angstrom": [10.5, 10.5, 30.0], "elements": "O O O O Si Si O Si Si Si Si O O Si O O O O Si O O O Si O O O Si Si O Si Si Si Si O O O O Si O O O Si O Si O O O O Si O O O O O O Si Si O Si O O O O O Si O O O O Si O O Hf O O O O O O O O O O O O O O Hf O Hf O Hf O O Hf O O O O O Hf Hf O Hf O O O O O Hf O Hf Hf Hf O Hf O Hf O Hf O O O O O O Hf Hf Hf O Hf O O O Hf Hf Hf O O O O Hf Hf O O O W O O O O O O O O O W Al W Al O W Al Al O O O O O O", "tags": "11100110101111110100100100100100010101110111101110000011010011101010010111211112112221122211221212112121222222211222121212121112221211212112111211111111111111111111111111", "positions_angstrom": [[1.627, 3.435, 10.619], [2.496, 7.185, 13.174], [5.508, 3.643, 18.824], [1.158, 9.436, 7.474], [10.282, 9.322, 8.28], [6.802, 5.362, 12.686], [3.527, 10.389, 12.804], [3.871, 9.848, 6.788], [1.571, 3.429, 12.232], [7.702, 5.45, 6.739], [3.804, 0.226, 9.64], [8.089, 7.948, 13.294], [1.321, 6.09, 10.997], [8.976, 6.729, 13.942], [5.573, 8.773, 12.832], [2.566, 4.649, 12.695], [6.388, 6.367, 6.54], [0.806, 10.22, 12.244], [8.786, 3.986, 9.132], [4.925, 8.612, 6.618], [10.2, 4.734, 9.317], [4.45, 1.598, 9.109], [5.206, 7.167, 7.301], [10.45, 3.586, 12.431], [5.641, 7.363, 8.866], [8.546, 9.056, 5.7], [6.535, 7.924, 13.767], [4.771, 2.083, 7.596], [7.656, 3.997, 6.005], [1.138, 4.83, 9.969], [1.164, 9.407, 5.862], [3.706, 4.853, 8.196], [9.131, 0.048, 6.103], [4.884, 4.885, 9.314], [3.899, 6.18, 7.26], [8.359, 3.519, 10.627], [9.299, 10.493, 7.732], [9.296, 2.704, 11.71], [6.133, 0.762, 12.408], [6.233, 3.937, 13.296], [9.624, 7.906, 7.819], [10.038, 10.418, 11.213], [3.971, 6.544, 11.08], [7.681, 0.605, 12.954], [4.834, 9.92, 10.589], [0.422, 7.996, 5.454], [2.487, 0.565, 10.498], [6.486, 5.816, 11.146], [5.281, 6.245, 10.11], [3.931, 3.467, 7.364], [6.352, 2.299, 7.464], [4.395, 0.877, 6.553], [0.125, 0.099, 5.396], [2.744, 9.601, 5.603], [0.48, 3.916, 14.943], [2.206, 0.534, 12.097], [9.46, 7.758, 6.184], [8.615, 10.167, 11.97], [7.792, 2.586, 6.81], [8.871, 6.288, 5.963], [8.354, 2.085, 12.867], [9.992, 1.506, 10.845], [8.395, 5.449, 13.078], [8.246, 1.367, 5.821], [5.01, 10.117, 12.177], [8.867, 2.793, 8.021], [2.141, 2.02, 12.718], [2.251, 5.004, 8.895], [7.91, 5.144, 8.345], [2.646, 6.128, 11.962], [3.472, 9.816, 8.376], [10.306, 9.498, 9.898], [1.94, 2.627, 19.083], [2.966, 4.398, 18.876], [1.345, 9.47, 24.594], [5.579, 5.975, 19.993], [8.374, 6.248, 17.805], [6.56, 9.661, 17.278], [6.32, 4.645, 16.316], [6.588, 5.972, 24.596], [1.587, 9.063, 15.212], [5.428, 2.517, 21.006], [1.66, 7.72, 22.777], [9.403, 9.475, 24.544], [9.399, 5.979, 24.551], [5.491, 9.233, 19.972], [8.186, 2.348, 20.964], [5.44, 0.722, 24.165], [4.19, 4.23, 22.584], [8.032, 5.976, 23.074], [3.058, 9.291, 20.867], [4.332, 7.544, 20.466], [4.19, 0.722, 22.578], [6.916, 4.224, 22.781], [6.601, 5.248, 18.341], [6.915, 0.724, 22.78], [3.165, 5.944, 21.048], [4.146, 5.982, 24.542], [7.945, 3.896, 19.098], [9.601, 1.761, 16.516], [5.444, 4.224, 24.168], [4.539, 0.642, 20.458], [6.914, 7.724, 22.783], [4.295, 4.233, 20.465], [1.663, 0.722, 22.776], [9.442, 0.724, 22.59], [9.402, 2.474, 24.545], [6.589, 9.474, 24.596], [1.66, 4.226, 22.771], [2.778, 9.472, 23.06], [4.147, 9.475, 24.533], [9.536, 0.714, 20.504], [1.846, 9.197, 19.16], [0.197, 0.722, 24.171], [9.441, 4.226, 22.591], [5.44, 7.723, 24.169], [0.271, 9.649, 20.452], [0.198, 4.223, 24.172], [8.562, 6.05, 20.877], [0.195, 7.721, 24.175], [3.068, 7.33, 18.859], [1.344, 5.969, 24.595], [8.182, 9.564, 20.946], [1.345, 2.476, 24.588], [8.401, 6.71, 15.467], [2.879, 2.722, 20.908], [2.545, 0.267, 16.249], [2.78, 5.974, 23.063], [8.03, 9.474, 23.072], [4.147, 2.475, 24.532], [9.403, 4.177, 20.462], [6.589, 2.474, 24.592], [6.393, 8.358, 15.331], [0.864, 10.364, 17.66], [8.032, 2.474, 23.071], [9.369, 7.88, 20.34], [2.779, 2.475, 23.058], [6.243, 0.967, 19.296], [3.193, 9.375, 17.578], [9.442, 7.721, 22.59], [0.145, 2.336, 20.0], [1.564, 5.843, 18.444], [4.655, 8.39, 16.694], [4.189, 7.722, 22.58], [6.14, 1.902, 15.652], [0.064, 6.953, 14.03], [5.704, 3.537, 15.072], [7.53, 0.054, 14.448], [0.501, 5.07, 19.899], [0.77, 3.835, 17.639], [8.688, 0.358, 18.712], [2.949, 0.809, 19.265], [6.0, 6.398, 13.65], [8.027, 8.336, 18.855], [1.268, 1.264, 15.066], [4.507, 10.231, 15.631], [7.827, 7.772, 16.934], [6.735, 2.601, 19.761], [0.641, 2.688, 16.115], [9.662, 0.129, 17.262], [2.368, 2.105, 17.066], [1.757, 7.348, 14.923], [7.051, 9.878, 19.108], [6.286, 0.086, 15.689], [1.265, 6.48, 16.442], [4.008, 3.624, 15.121], [9.066, 9.075, 16.578], [6.021, 7.112, 17.508], [3.546, 7.257, 15.534], [0.483, 7.577, 19.083]]}, "run_times": ["melt and quench of 2 cells with the learned potential PET-MAD, 64 runs (170 atoms): 2,884 to 5,459 s each on 4 vCPUs (AMD EPYC).", "r²SCAN relaxation, 127 runs (170 atoms): 126 to 1,342 s each on 16 vCPUs (AMD EPYC, Intel Xeon).", "HSE06 single point, 4 runs (170 atoms): 478 to 1,537 s each on 16 vCPUs (AMD EPYC, Intel Xeon)."]}